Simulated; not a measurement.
{"formula": "SrSn4", "space_group": "Cmcm", "property": "Bader charges", "method": {"name": "r²SCAN, with Bader's analysis of the density", "program": "our DFT code", "known_error": "In our tests on over 100 crystals, our DFT code's and VASP's mean charges of an element differed by 0.01 e in the median, and by about 0.3 e at most, in perchlorates, where our DFT code's match a calculation with all the electrons."}, "notes": ["Sites are numbered by element in the order of the structure's list, and are given only where an element's atoms differ by 0.05 e or more.", "A Bader charge is not an oxidation state: in a salt it's usually smaller, and in an alloy it also counts how the atoms share the space.", "Our own script averages the atoms' charges, and gives any maximum of the density on a bond between two like atoms of a non-metal or metalloid to those atoms.", "Electrons between the atoms, as in an electride, count as an atom's unless the density has a maximum there.", "The values leave out spin–orbit coupling.", "The remaining notes are on the crystal's structure and ground state.", "r²SCAN puts grey tin, the reference for Sn, about 0.1 eV per atom too far below white tin, the metal (against the real difference in Mehl et al., arXiv:2010.07168). So a metal's formation energy can be about 0.1 eV too high for each Sn atom, as our fit to measured intermetallics also finds, with a wide scatter. That changes its energy above the hull only where elemental Sn is a competing phase."], "values": {"mean_charges_e": {"Sr": 1.34, "Sn": -0.33}, "charges_of_unlike_sites_e": {"Sn1": -0.38, "Sn2": -0.27, "Sn3": -0.34}, "mean_basin_volumes_Å3": {"Sr": 19.8, "Sn": 31.3}}, "structure": {"cell": {"a": 4.616, "b": 17.553, "c": 7.158}, "sites": [["Sr", "4c", 0, 0.3877, 0.25], ["Sn", "4a", 0, 0, 0], ["Sn", "4c", 0, 0.5893, 0.25], ["Sn", "8f", 0, 0.1957, 0.0472]], "relaxed_in": "r²SCAN", "starting_structure": "a measured one from the Crystallography Open Database"}, "ground_state": {"method": "r²SCAN", "program": "our DFT code", "energy_above_hull_meV_per_atom": 69, "magnetic_order": "none"}, "run_times": {"this_property": ["Our DFT code, r²SCAN single point with Bader charges (10 atoms, 360 k-points): 44 s on 4 vCPUs (AMD EPYC)."]}}